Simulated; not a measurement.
{"formula": "Cs3(HSeO4)(SeO4)", "space_group": "P2_1/m", "property": "surface energy and band edges", "of": {"face": "(0 0 1)", "termination": "O, with Cs at 0.18 Å beneath it as cut"}, "method": {"name": "r²SCAN on a slab, with HSE06 for the band edges that are marked so", "program": "dft", "known_error": "In our tests on ten faces, ionisation energies were on average 0.4 eV off in HSE06 and 0.8 in r²SCAN, and up to 1.1 and 1.7 too low (MgO), and seven faces' affinities 0.3 and 0.4 eV off on average, and up to 0.9 and 1.2; the surface energy is untested."}, "notes": ["The band edges are the crystal's own, and leave out the face's states in the gap.", "The cut breaks 18.5 Cs–O (3.16 to 3.41 Å) bonds per nm², for the two new faces together.", "The slab is bare and stoichiometric. A learned potential (PET-OMat) chose its cut and starting positions, from which r²SCAN relaxed it, with its middle held. A reconstruction may have been missed.", "The remaining notes are on the crystal's structure and ground state.", "The gap in r²SCAN is typically 20 to 30% too narrow, by our tests."], "structure": {"cell": {"a": 8.466, "b": 6.386, "c": 10.908, "beta": 112.08}, "sites": [["Cs", "2e", 0.0025, 0.25, 0.236], ["Cs", "2e", 0.3883, 0.25, 0.0514], ["Cs", "2e", 0.6036, 0.25, 0.4471], ["H", "2e", 0.998, 0.25, 0.7259], ["Se", "2e", 0.2356, 0.25, 0.6767], ["Se", "2e", 0.7621, 0.25, 0.8209], ["O", "2e", 0.0154, 0.25, 0.6365], ["O", "2e", 0.2568, 0.25, 0.5348], ["O", "2e", 0.725, 0.25, 0.958], ["O", "2e", 0.973, 0.25, 0.857], ["O", "4f", 0.3041, 0.037, 0.7629], ["O", "4f", 0.3158, 0.5382, 0.2672]], "relaxed_in": "r²SCAN", "starting_structure": "a measured one, of the deuterated compound, from the Crystallography Open Database", "slab": {"atoms": 84, "thickness_A": 30.3, "surface_cell": {"a": 6.39, "b": 8.47, "gamma": 90.0}}}, "values": {"surface_energy_J_per_m2": 0.18, "ionisation_energy_eV": 6.24, "electron_affinity_eV": 1.67, "ionisation_energy_hse06_eV": 7.13, "electron_affinity_hse06_eV": 1.31, "gap_at_face_eV": 4.43, "filled_surface_states_above_valence_top_eV": 0.13, "tensile_surface_stress_averaged_over_directions_N_per_m": 0.3, "outer_atoms_move_out_from_slab_middle_A": {"O": 0.04}}, "ground_state": {"method": "r²SCAN", "program": "dft", "energy_above_hull_meV_per_atom": 0, "magnetic_order": "none"}, "notes_on_the_results": {"notes": ["Another cut of this face gives 0.21 J/m²."]}, "run_times": {"this_property": ["The learned potential PET-OMat, first guess at the structure, which DFT may not use (28 atoms): 11 s on 4 vCPUs (AMD EPYC).", "The learned potential PET-OMat, screening and relaxations of candidate slabs, 4 runs: from 3.3 min (at most 128 atoms, 1 face) to 22 min (at most 128 atoms, 14 faces) on 16 vCPUs, summing to 37 min.", "r²SCAN relaxation in a fixed cell, 8 runs (cell with vacuum): from 25 s (56 atoms, 6 k-points, 9 steps) to 2.5 min (84 atoms, 6 k-points, 8 steps) on 16 vCPUs, summing to 9.2 min.", "r²SCAN single point, 14 runs: from 6 s (28 atoms, 36 k-points) to 62 s (112 atoms, 8 k-points, cell with vacuum) on 16 vCPUs, summing to 7.0 min.", "r²SCAN single point (28 atoms, 32 k-points): 49 s on 4 vCPUs (Intel Xeon).", "r²SCAN single point with band energies, 4 runs (cell with vacuum): from 48 s (84 atoms, 8 k-points, bands at 14 k-points) to 1.8 min (112 atoms, 8 k-points, bands at 14 k-points) on 16 vCPUs, summing to 5.4 min.", "r²SCAN single point with band energies (28 atoms, 12 k-points, bands at 1 k-point): 34 s on 4 vCPUs (Intel Xeon).", "HSE06 single point with band energies (28 atoms, 12 k-points, bands at 3 k-points): 68 s on 16 vCPUs (Intel Xeon).", "HSE06 single point, 4 runs (cell with vacuum): from 56 s (56 atoms, 4 k-points) to 2.4 min (84 atoms, 2 k-points) on 16 vCPUs, summing to 6.3 min.", "Together these used 18 vCPU-hours.", "These runs were for 4 cuts of its faces together."]}}